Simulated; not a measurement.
{"step": "CCHCHO* → CCHCO* + H*", "face": "Pt(111)", "about": "Part of a network of reactions for the thermal atomic layer deposition of Pt on itself. The slab was cut from the crystal at rev-vdW-DF2's lattice (a = 3.954 Å), and is 6.8 Å thick, with its lowest 50% of atoms held. In rev-vdW-DF2's tests of this slab with Cl, CO and an adatom, a finer k-mesh than the energies' moved an energy of adsorption by up to 0.02 eV (1.5%), a wider cell (where the site was the same) by 0.03 eV (1.7%), and more held layers by 0.04 eV (2.7%), where the percentages are of those energies' mean size.", "method": "Plane-wave PAW DFT in our DFT code. rev-vdW-DF2 made the structures and vibrations, from starts that learned potentials proposed, and r²SCAN+rVV10, optB88-vdW and RPBE are single points on those structures. optB88-vdW is close kin to rev-vdW-DF2, so their agreement shows little, and RPBE has no dispersion, so it binds large fragments too weakly. A star marks what is adsorbed. Each fragment is alone in its cell on a clean face, where a film that grows is crowded and rough. Energies are electronic, with no zero-point energy unless they say so. The slab is Pt76, with its lowest 38 atoms held, in a cell of 1.29 nm² by 25 Å, with a dipole correction. Its k-mesh is 2×2 shifted for structures and 3×3 shifted for energies, which are extrapolated from a Gaussian smearing of 0.2 eV. Each energy had a search for lower electronic states. rev-vdW-DF2's also tested for a magnet, and the other methods have spin only where it found one. Wavenumbers are with the slab held still, so by the reduced mass the stretch of a bond to one of its atoms is too low, by up to about half where that atom is much the lighter. Reactants and products are each at their lowest found, and apart, from runs that aren't among those timed here. Atoms count as bonded within 1.22 times the sum of their covalent radii plus 0.1 Å, and hollows of different stacking aren't told apart.", "search": "The learned potential PET-MAD began 18 scans and 40 guesses with the bonds half made, and refined the lowest, which it also tried at 24 other places. Another learned potential climbed from 32 copies of the lowest tops. DFT tried 2 of the lowest paths, and a lower one may exist. Moves between sites and conformers are taken to be faster than the step. One calculator jumped between all these structures, which is the likely cause of any warning on its trajectory's energy.", "known_errors": ["Against 15 barriers of small molecules on Ru, Rh, Ir and NiAl, derived from measurements (three are those of functionals that match molecular beams, one of them RPBE), the mean absolute error was 0.41 eV (46% of the mean size) in rev-vdW-DF2, 0.50 (55%) in r²SCAN+rVV10, 0.35 (39%) in optB88-vdW and 0.16 (18%) in RPBE. On average rev-vdW-DF2 put the 7 from the gas 0.56 eV (77%) too low, the 5 splittings on the surface 0.29 eV (31%) too low and the 3 recombinations 0.28 eV (22%) too high. In rev-vdW-DF2, 29 differences between them of over 0.2 eV (0.87 on average) were 58% off, and 86% had the right sign. So rev-vdW-DF2 missed our pass mark (0.2 eV and 25%, with differences under 50% off and 85% right in sign). RPBE met it. Trends between faces are barely tested. No measured case had a halogen, a precursor or a large ligand, or was on Mo or a silicide.", "A random 162 steps were searched again on PET-MAD alone, about three times as hard and from another seed. In rev-vdW-DF2 its top was over 0.1 eV lower (about 14% of a typical barrier) in 24, and that much higher in 11. Only 10 of the lower ones were converged saddles that lead to the products, and those were at most 0.5 eV lower.", "As a test of the program alone, VASP made r²SCAN+rVV10 single points on the same structures for 1099 steps of smaller fragments without spin. Its barriers differed from our DFT code's by a mean 0.004 eV (0.6% of their mean size), and by at most 0.03."], "outcome": "The top is a saddle that was converged on DFT's forces, with a negative curvature along its mode. DFT relaxations from its two sides gave the structures before and after it. Those could stop at 0.05 eV/Å, so either may be a shelf and no true minimum.", "top_above_the_reactants_eV": {"rev-vdW-DF2": 0.56, "r²SCAN+rVV10": 0.59, "optB88-vdW": 0.64, "RPBE": 0.51, "range": "0.13 eV, 23% of their mean size (0.08 eV without RPBE)"}, "reaction_energy_eV": {"rev-vdW-DF2": -0.35, "r²SCAN+rVV10": -0.41, "optB88-vdW": -0.26, "RPBE": -0.38, "range": "0.15 eV, 43% of their mean size (0.15 eV without RPBE)", "signs": "agree"}, "rates": {"about": "By transition-state theory, at kT/h over the highest in free energy of the top and the two sides, with no tunnelling, diffusion or count of equivalent paths. Where two fragments meet, a constant is per site, and is to be multiplied by both coverages. The adsorbate's atoms vibrate harmonically on a rigid slab, with imaginary modes and those under 50 cm⁻¹ raised to that, which understates the entropy of what is loosely bound.", "°C": [200, 300, 400], "forward": {"rev-vdW-DF2_zero_point_change_to_the_top_eV": -0.16, "rev-vdW-DF2_prefactor_over_the_top_at_300_°C_per_s": "1.5e+13", "log10_rate_constant_per_s": {"rev-vdW-DF2": [8.8, 9.7, 10.3], "r²SCAN+rVV10": [8.6, 9.4, 10.1], "optB88-vdW": [8.0, 9.0, 9.7], "RPBE": [9.4, 10.2, 10.7], "range": [1.4, 1.2, 1.0], "range_without_RPBE": [0.8, 0.7, 0.6]}}, "backward": {"rev-vdW-DF2_zero_point_change_to_the_top_eV": 0.01, "rev-vdW-DF2_prefactor_over_the_top_at_300_°C_per_s": "1.1e+13", "log10_rate_constant_per_s": {"rev-vdW-DF2": [3.2, 5.0, 6.2], "r²SCAN+rVV10": [2.3, 4.2, 5.5], "optB88-vdW": [3.4, 5.1, 6.3], "RPBE": [3.5, 5.2, 6.4], "range": [1.2, 1.0, 0.9], "range_without_RPBE": [1.1, 0.9, 0.8]}}}, "in_rev-vdW-DF2": {"apart": {"CCHCHO*": "C to 3 Pt; C to 1 Pt; O to 1 Pt", "CCHCO*": "C to 3 Pt; C to 1 Pt (×2)", "H*": "H to 3 Pt"}, "along_the_path": {"before": {"eV_against_the_top_on_the_structures_mesh": -0.39, "parting_C4–H5_Å": 1.15, "bonded": "C to 3 Pt; C to 1 Pt"}, "top": {"eV_against_the_top_on_the_structures_mesh": 0.0, "parting_C4–H5_Å": 1.5, "bonded": "C to 3 Pt; C to 1 Pt (×2); H to 1 Pt"}, "after": {"eV_against_the_top_on_the_structures_mesh": -0.85, "parting_C4–H5_Å": 4.08, "bonded": "C to 3 Pt; C to 1 Pt (×2); H to 3 Pt"}}, "at_the_top": {"bonds_to_the_slab_Å": {"C1–Pt(s)": [1.96, 1.98, 2.12], "C2–Pt(s)": [2.19], "C4–Pt(s)": [2.36], "H5–Pt(s)": [1.66]}, "own_bonds_Å": {"C1–C2": 1.43, "C2–H3": 1.09, "C2–C4": 1.48, "C4–O6": 1.19}, "bader_charge_e": -0.17, "bader_charges_e": {"C1": -0.22, "C2": -0.03, "H3": 0.11, "C4": 0.97, "H5": 0.04, "O6": -1.03}, "work_function_eV": {"clean": 5.95, "with_it": 5.76}, "d_band_centre_of_the_bonded_atoms_when_clean_eV": -2.18, "largest_move_of_a_slab_atom_Å": 0.25, "wavenumbers_cm-1": "641i 73 154 251 310 367 410 540 556 611 678 828 930 1141 1291 1696 1788 3051", "structure_Å": "C1 0.00 0.00 1.08; C2 -0.43 0.98 2.03; H3 -1.18 0.76 2.80; C4 0.34 2.23 2.26; H5 1.68 2.24 1.59; O6 0.25 3.00 3.16; Pt(s) -0.74 -1.60 0.18; Pt(s) -1.21 1.38 0.02; Pt(s) 1.65 0.05 0.03; Pt(s) 1.17 2.90 0.16"}}, "run_times": ["a search for a fragment's poses with the learned potential PET-MAD (82 atoms): 591 s on 16 vCPUs (AMD EPYC).", "a search for a step's saddles with the learned potential PET-MAD (82 atoms): 836 s on 16 vCPUs (AMD EPYC).", "rev-vdW-DF2 search for a saddle and its ends in our DFT code, with the learned potential PET-MAD choosing the steps (82 atoms): 2,219 s on 16 vCPUs (Intel Xeon).", "rev-vdW-DF2 relaxation of a slab in our DFT code (76 atoms): 85 s on 16 vCPUs (Intel Xeon).", "rev-vdW-DF2 single point on a slab in our DFT code, with a search for lower electronic states, 3 runs (76 to 82 atoms): 26 to 579 s each on 16 vCPUs (AMD EPYC, Intel Xeon).", "r²SCAN+rVV10 single point on a slab in our DFT code, with a search for lower electronic states, 2 runs (76 to 82 atoms): 201 to 340 s each on 16 vCPUs (AMD EPYC).", "optB88-vdW single point on a slab in our DFT code, with a search for lower electronic states, 2 runs (76 to 82 atoms): 79 to 106 s each on 16 vCPUs (AMD EPYC).", "RPBE single point on a slab in our DFT code, with a search for lower electronic states, 2 runs (76 to 82 atoms): 70 to 88 s each on 16 vCPUs (AMD EPYC, Intel Xeon).", "searches for saddles and their ends with a learned potential, and not DFT (82 atoms): 16 s on one shared H100.", "rev-vdW-DF2 force constants of an adsorbate by finite differences in our DFT code (82 atoms): 743 s on 16 vCPUs (AMD EPYC)."]}